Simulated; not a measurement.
{"formula": "BaCdPF", "space_group": "P4/nmm", "property": "Seebeck coefficient against doping and temperature", "of": {"carriers": "holes"}, "method": {"name": "Boltzmann equation at a constant relaxation time, on HSE06's bands with spin–orbit coupling, as our own script fitted them to its levels and r²SCAN's", "program": "The DFT code and BoltzTraP2 26.3.1", "known_error": "In our only tests with gaps over 1 eV in r²SCAN, on three oxides and TiCoSb, whose gaps reach 2.2 eV, it fell short of all 14 measured coefficients, typically by a third. Our checks add no k-points between the lines that a note describes, so a value can occasionally be off by several times what they show, above all where many bands cross near an edge, as in a supercell."}, "notes": ["Each mass is that of one parabolic band with as many holes and the same conductivity or Seebeck coefficient.", "While one sign of carrier conducts, the coefficient depends on how the relaxation time changes with energy, and not on its length. The second set of values has scattering in proportion to the density of states, which in doped crystals missed measurements by more, nearly always falling short, and sometimes had the wrong sign.", "The highest power factor is sought among the dopings of 10¹⁷ to 10²¹ per cm³ that give the coefficient the carriers' own sign, and leave the Fermi level within 0.5 eV of the gap.", "Doping only moves the Fermi level in the static crystal's bands, which is crude at 10²¹ per cm³. Phonon drag and polarons are left out, and whether the crystal can be so doped or so heated isn't calculated.", "The remaining notes are on the crystal's structure and ground state.", "The gap in r²SCAN is typically 20 to 30% too narrow, by our tests."], "caution": "Some of these results are doubtful; see the notes after them.", "values": {"net_doping_per_cm3": [1e+18, 1e+19, 1e+20, 1e+21], "seebeck_coefficient_microvolt_per_K": {"300 K": [580, 384, 200, 45], "600 K": [664, 465, 269, 83], "900 K": [701, 502, 305, 111]}, "seebeck_coefficient_with_scattering_by_density_of_states_microvolt_per_K": {"300 K": [516, 322, 157, 40], "600 K": [629, 432, 242, 74], "900 K": [678, 479, 284, 97]}, "seebeck_coefficient_by_axis_microvolt_per_K": {"a": {"300 K": [580, 384, 200, 45], "600 K": [664, 465, 269, 83], "900 K": [701, 502, 304, 111]}, "c": {"300 K": [null, null, null, null], "600 K": [null, null, null, null], "900 K": [null, null, null, null]}}, "conductivity_over_relaxation_time_1e18_per_ohm_m_s": {"300 K": [0.038, 0.38, 3.8, 38], "600 K": [0.038, 0.38, 3.8, 37], "900 K": [0.037, 0.37, 3.7, 35]}, "conductivity_over_relaxation_time_by_axis_1e18_per_ohm_m_s": {"a": {"300 K": [0.057, 0.57, 5.7, 57], "600 K": [0.057, 0.57, 5.7, 56], "900 K": [0.056, 0.56, 5.6, 53]}, "c": {"300 K": [null, null, null, null], "600 K": [null, null, null, null], "900 K": [null, null, null, null]}}, "undoped_seebeck_coefficient_microvolt_per_K": {"900 K": -359}, "undoped_seebeck_coefficient_with_scattering_by_density_of_states_microvolt_per_K": {"900 K": -955}, "undoped_seebeck_coefficient_by_axis_microvolt_per_K": {"a": {"900 K": -330}, "c": {"900 K": -1079}}, "undoped_conductivity_over_relaxation_time_1e18_per_ohm_m_s": {"900 K": 8.9e-05}, "undoped_conductivity_over_relaxation_time_by_axis_1e18_per_ohm_m_s": {"a": {"900 K": 0.00013}, "c": {"900 K": 1e-05}}, "undoped_carriers_of_each_sign_per_cm3": {"900 K": 760000000000000.0}, "fermi_level_below_the_valence_band_top_eV": {"300 K": [-0.1, -0.04, 0.03, 0.19], "600 K": [-0.27, -0.15, -0.02, 0.19], "900 K": [-0.45, -0.27, -0.08, 0.18]}, "conductivity_mass_in_electron_masses": {"300 K": [0.74, 0.74, 0.75, 0.74], "600 K": [0.74, 0.74, 0.74, 0.76], "900 K": [0.75, 0.76, 0.76, 0.79]}, "seebeck_mass_in_electron_masses": {"300 K": [2.0, 2.0, 2.1, 1.5], "600 K": [1.9, 1.9, 1.8, 1.5], "900 K": [1.7, 1.7, 1.6, 1.4]}, "highest_power_factor_over_relaxation_time_1e10_W_per_m_K2_s": {"300 K": 17, "600 K": 36, "900 K": 52}, "doping_at_that_power_factor_per_cm3": {"300 K": 2e+20, "600 K": 4e+20, "900 K": 5e+20}, "seebeck_coefficient_at_that_power_factor_microvolt_per_K": {"300 K": 139, "600 K": 164, "900 K": 171}, "gap_of_these_bands_eV": 1.84}, "structure": {"origin_choice": 2, "cell": {"a": 4.347, "c": 9.529}, "sites": [["Ba", "2c", 0.25, 0.25, 0.3419], ["Cd", "2a", 0.75, 0.25, 0], ["P", "2c", 0.25, 0.25, 0.831], ["F", "2b", 0.75, 0.25, 0.5]], "relaxed_in": "r²SCAN", "starting_structure": "a calculated one from the Materials Project"}, "ground_state": {"method": "r²SCAN", "program": "dft", "energy_above_hull_meV_per_atom": 0, "magnetic_order": "none"}, "notes_on_the_results": {"notes": ["The bands are r²SCAN's, corrected by a fit to HSE06's own levels at 54 k-points. Near the edges the fit misses a point that is left out of it by about 2 meV, on average.", "The bands have a gap of 1.84 eV, against a gap of 1.44 eV in r²SCAN with spin–orbit coupling.", "Within 0.3 eV of their top, the valence bands have maxima at Γ (one valley) and at Γ (one valley, 0.06 eV lower).", "The sums count the calculated bands' states within 1.2 eV of the band edges, with BoltzTraP2's limit on the Fermi function's argument (fd._FD_XMAX) set to 60. For the second set, our script finds the mean squared velocity at each energy in bins of 0.005 meV, on up to eight randomly shifted k-meshes.", "BoltzTraP2 interpolated the bands from 240 k-points that symmetry leaves distinct, and misses further points near the edges by about 1 meV. The crystal's lattice planes lie up to 9.5 Å apart, so each k-point near a band edge was put on a line of 12 across the zone, at right angles to those planes. As a check, the sums were repeated with lines of half as many, and with a Fourier series that is smoother from one line to the next, each time with other random shifts. That changes the given tables of Seebeck coefficients and conductivities by 4% or less, with a coefficient's size taken as at least 86 μV/K and at most 500. The values along an axis are null wherever it conducts under 2% as well as the best, since the fit's errors of a few meV can exceed the bands' own dispersion along it.", "The undoped values hang on the gap, and the coefficient above all on the assumption that electrons and holes have the same relaxation time. At 900 K they hold only for a perfect crystal, since a real one's defects can outnumber so few carriers. At 300 and 600 K so few carriers cross the gap that they aren't given.", "The values without an axis are for grains of all orientations side by side. It can conduct under 5% as well along c as it does at best, so the coefficient there is of little use."]}, "run_times": {"this_property": ["r²SCAN+SOC single point with band energies, 3 runs (8 atoms, 64 k-points): from 11 s (bands at 32 k-points) to 21 s (bands at 107 k-points) on 16 vCPUs (AMD EPYC), summing to 46 s.", "r²SCAN+SOC single point with band energies (8 atoms, 64 k-points, bands at 6 k-points): 14 s on 4 vCPUs (AMD EPYC).", "Gaussian-process model of a hybrid's correction to the bands, 3 runs: 1 s each on 4 vCPUs (Intel Xeon), summing to 3 s.", "HSE06+SOC single point with band energies, 2 runs (8 atoms, 18 k-points, light settings): 53 s (bands at 20 k-points) and 57 s (bands at 28 k-points) on 16 vCPUs (AMD EPYC).", "r²SCAN+SOC single point with band energies (8 atoms, 64 k-points, bands at 67 k-points): 25 s on 16 vCPUs (Intel Xeon).", "BoltzTraP2, band interpolation and Boltzmann transport, 3 runs (8 atoms, 8 bands): from 11 s (240 irreducible k-points) to 12 s (197 irreducible k-points) on 4 vCPUs (AMD EPYC), summing to 34 s.", "BoltzTraP2, band interpolation and search for valleys (8 atoms, 8 bands, 179 irreducible k-points): 3 s on 4 vCPUs (AMD EPYC).", "Together these used 52 vCPU-minutes."]}}